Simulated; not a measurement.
{"formula": "MgBeSi2P4", "space_group": "I-4", "property": "band gap under pressure", "method": {"name": "r²SCAN, from cells of slightly less and more volume with the shape and atoms relaxed, at 0 K", "program": "dft", "known_error": "In our tests of r²SCAN on nine mostly stiff crystals without moments, the gap's dE/d ln V was on average 1.0 eV from the measured one and its dE/dP 7 meV per GPa, though a soft crystal's error per GPa can be many times that."}, "notes": ["The remaining notes are on the crystal's structure and ground state.", "The gap in r²SCAN is typically 20 to 30% too narrow, by our tests."], "structure": {"cell": {"a": 5.368, "c": 10.417}, "sites": [["Mg", "2a", 0, 0, 0], ["Be", "2c", 0, 0.5, 0.25], ["Si", "2b", 0, 0, 0.5], ["Si", "2d", 0, 0.5, 0.75], ["P", "8g", 0.2288, 0.2354, 0.3657]], "relaxed_in": "r²SCAN", "starting_structure": "a calculated one from the Open Quantum Materials Database"}, "values": {"gap_slope_with_pressure_meV_per_GPa": -26.1, "gap_slope_with_log_volume_eV": 2.3, "least_direct_gap_slope_with_log_volume_eV": 2.3, "hydrostatic_bulk_modulus_GPa": 88.0}, "ground_state": {"method": "r²SCAN", "program": "dft", "energy_above_hull_meV_per_atom": 54, "band_gap_eV": 1.57, "magnetic_order": "none"}, "notes_on_the_results": {"notes": ["With 2% less and more volume (steps of 0.02 in ln V), and the shape and atoms relaxed, the pressure changes by +1.83 and −1.69 GPa, which is a bulk modulus of 88.0 GPa. Each 1% of volume changes a by 0.35% and c by 0.30%.", "The r²SCAN gap changes by −47 meV when squeezed and by +45 meV when stretched, so dE/d ln V is 2.30 eV and dE/dP is −26.1 meV per GPa.", "The gap stays direct, so the least direct gap has nearly the same slope."]}, "run_times": {"this_property": ["r²SCAN relaxation in a fixed cell, 5 runs (8 atoms, 245 k-points): from 6 s (1 step) to 10 s (3 steps) on 16 vCPUs (AMD EPYC), summing to 37 s.", "r²SCAN single point with band energies, 3 runs (8 atoms, 75 k-points, bands at 24 k-points): 5 s each on 4 vCPUs (AMD EPYC), summing to 15 s.", "Together these used 11 vCPU-minutes."]}}